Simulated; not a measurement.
{"material": "amorphous Si₅₁Al₃₄La₁₅ oxynitride with 39% N", "nominal_atomic_percent": {"Al": 13.77, "La": 6.08, "N": 23.2, "O": 36.29, "Si": 20.66}, "how_its_cells_were_made": "The learned potential PET-MAD-S 1.6 cooled 6 melts of about 98 atoms (starting temperature 3700 to 4200 K) at 82 to 92 K/ps, with its pressure corrected to DFT's, to 45% of their starting temperature, and then to 300 K in a few ps. VASP, in r²SCAN+rVV10 without spin, then relaxed each glass's atoms and volume at 0 K. Springs kept the hot anions from pairing. So fast a quench leaves more disorder than a real glass has, and the composition may really crystallise or unmix.", "cell": "Number 5 of 6. One cell's values scatter about the glass's.", "atoms_in_the_cell": {"Al": 14, "La": 6, "N": 22, "O": 35, "Si": 19}, "structure": {"method": "A learned potential's quench, last relaxed in r²SCAN+rVV10 by our DFT code.", "cubic_cell_side_angstrom": 10.562, "positions_angstrom": {"Al": [[2.05, 4.7, 10.28], [6.77, 1.87, 2.93], [6.13, 9.58, 2.47], [2.68, 8.13, 9.89], [4.12, 8.23, 4.24], [7.93, 9.35, 7.19], [2.77, 6.73, 1.79], [7.15, 4.2, 4.95], [9.35, 2.95, 7.06], [8.55, 8.76, 10.28], [5.52, 8.99, 10.42], [4.1, 5.01, 6.1], [4.51, 6.12, 9.78], [1.46, 6.39, 4.75]], "La": [[4.84, 1.98, 0.36], [0.53, 0.11, 9.14], [8.28, 7.27, 3.54], [0.76, 9.11, 2.92], [7.87, 5.97, 7.43], [3.88, 1.3, 5.02]], "N": [[2.33, 5.65, 6.21], [4.87, 10.19, 1.25], [2.81, 6.3, 10.48], [4.26, 5.49, 2.33], [9.63, 8.38, 7.37], [5.42, 10.51, 9.2], [7.69, 3.37, 3.43], [4.49, 7.81, 8.92], [7.25, 9.06, 0.96], [0.61, 9.95, 5.42], [9.84, 9.82, 0.5], [8.36, 3.63, 0.6], [6.6, 0.27, 3.89], [3.37, 1.81, 8.99], [0.34, 2.0, 0.01], [5.08, 2.6, 2.66], [5.64, 7.87, 3.16], [0.83, 3.16, 2.44], [8.97, 9.76, 3.04], [2.61, 8.59, 1.25], [10.49, 7.43, 4.7], [1.38, 1.96, 4.99]], "O": [[1.0, 8.21, 9.28], [3.42, 9.84, 3.54], [3.87, 0.2, 6.87], [5.29, 4.46, 4.74], [10.21, 1.4, 7.14], [2.68, 3.28, 0.64], [6.95, 2.09, 9.25], [7.82, 3.59, 6.5], [8.44, 9.24, 5.43], [2.33, 0.82, 1.65], [4.32, 4.34, 9.35], [6.99, 5.66, 2.08], [5.23, 6.01, 7.04], [4.39, 8.22, 5.95], [2.79, 9.87, 9.24], [6.87, 4.83, 9.19], [8.04, 9.96, 8.98], [3.97, 3.39, 6.82], [7.17, 0.44, 7.03], [0.78, 4.83, 4.08], [2.7, 7.26, 3.78], [1.95, 4.12, 8.5], [7.63, 5.88, 5.15], [7.63, 1.13, 1.51], [0.2, 6.0, 8.08], [5.46, 7.06, 0.52], [9.36, 5.26, 2.43], [3.07, 3.63, 4.02], [9.19, 3.39, 8.89], [1.1, 6.27, 2.1], [0.03, 4.06, 6.59], [9.17, 1.19, 4.88], [6.69, 8.09, 7.34], [0.31, 4.65, 0.29], [9.03, 7.23, 9.57]], "Si": [[5.56, 6.53, 2.07], [0.14, 0.98, 5.57], [3.87, 0.28, 8.47], [1.18, 4.97, 7.23], [3.35, 9.98, 1.85], [7.64, 3.54, 9.62], [5.07, 7.66, 7.3], [4.48, 4.06, 3.25], [10.18, 8.68, 5.78], [8.21, 10.53, 4.34], [1.45, 3.29, 4.04], [0.38, 4.86, 2.34], [10.34, 7.46, 8.61], [9.94, 3.34, 10.47], [6.85, 0.55, 8.6], [1.54, 2.23, 1.18], [3.5, 3.32, 8.36], [8.52, 10.3, 1.48], [8.02, 4.34, 2.13]]}}, "density": {"method": "The volume that VASP's r²SCAN+rVV10 gave after the learned potential's quench.", "known_error": "It was 4% from the measured density (root mean square) in 45 oxide glasses and dense films.", "g_per_cm3": 3.68}, "thermal_conductivity": {"method": "Calculated by the harmonic theory of Allen and Feldman, in r²SCAN+rVV10 without spin, by our plane-wave PAW DFT code. That relaxed the cell's atoms again at its volume, to 0.003 eV/Å, and found its force constants by perturbation theory, at 500 eV and Γ. They were interpolated to 4×4×4 wavevectors, with the long-ranged forces of the Born charges. A mode's diffusivity sums its couplings to the others by the heat flux, and we gave that sum's delta function a Gaussian's standard deviation of 1.6 meV, which is four spacings of the lower half of the modes. The modes have Bose–Einstein statistics, and the structure is frozen at every temperature. Anharmonicity, the long free paths of sound waves, any electrons' heat and a film's interfaces are left out.", "known_error": "It usually reads low, and it failed its check on films. For about 55 bulk oxide glasses at room temperature, it gave a median 0.8 of the measured value, and 0.65 to 1.1 for eight in ten. About a quarter of those were measured as diffusivities, which we multiplied by our own heat capacities. For 19 oxide and nitride films the median was 0.8 too, but that range was 0.5 to 1.6, and it predicted the changes between one laboratory's films no better than assuming none. In–Zn and In–Ga–Zn oxides read 0.45 to 0.75, and no oxide of Hf or Zr could be checked. Other temperatures are nearly unchecked, and the cold values can be much lower still, as Si₃N₄'s was at 100 K.", "at_300_k_w_per_m_k": 0.986, "along_x_y_and_z_at_300_k_w_per_m_k": [0.994, 1.02, 0.946], "by_temperature_w_per_m_k": {"100 K": 0.395, "150 K": 0.613, "200 K": 0.777, "250 K": 0.898, "300 K": 0.986, "400 K": 1.1, "500 K": 1.17, "600 K": 1.21}}, "dielectric_response": {"method": "Perturbation theory in r²SCAN+rVV10 by our DFT code, on a shifted 2×2×2 mesh, with the ions' part from the harmonic modes at Γ. One soft mode can dominate that part in a cell.", "known_error": "These weren't themselves checked against measurements. In 356 oxide cells both constants were a median 2% above those of a method in VASP, whose static constant erred by about 25% against measured oxides. That one was 1.6 to 1.8 times too high for five of nine films with much La or Zr, and only 0.4 to 0.6 of the four highest measured constants, those of Nb₂O₅, SrTa₂O₆, LaLuO₃ and a bismuth borate.", "electronic_dielectric_constant": 3.52, "static_dielectric_constant": 10.1, "mean_born_charges_e": {"Al": 2.78, "La": 3.97, "N": -2.35, "O": -2.04, "Si": 3.17}}, "run_times": ["r²SCAN+rVV10 relaxation, perturbation theory with a field and Allen–Feldman sums in our DFT code (96 atoms): 349 s on 16 vCPUs (AMD EPYC)."]}